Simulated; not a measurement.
{"formula": "Ti2PbC", "space_group": "P6_3/mmc", "property": "electric field gradients and quadrupole couplings", "method": {"name": "r²SCAN", "program": "dft", "known_error": "In our tests on 74 crystals, 83 quadrupole couplings of various elements lay typically 10% from the measured ones, and within 25% four times in five, though small ones can be far off."}, "notes": ["The gradients are for atoms at rest. Vzz is the tensor's principal value of largest size. A coupling is the size of eQVzz/h, for the isotope's tabulated quadrupole moment Q (Stone, IAEA, INDC(NDS)-0833, 2021).", "Spin–orbit coupling is left out, which can move the gradients at and beside Pb. In our tests it moved some heavy elements' by next to nothing, and Bi's in Bi₂Se₃ by over half.", "We haven't compared a gradient at Pb with measurement, so the known error doesn't cover it."], "caution": "Some of these results are doubtful; see the notes after them.", "structure": {"cell": {"a": 3.216, "c": 13.919}, "sites": [["Ti", "4f", "1/3", "2/3", 0.5774], ["Pb", "2c", "1/3", "2/3", 0.25], ["C", "2a", 0, 0, 0]], "relaxed_in": "r²SCAN", "starting_structure": "a calculated one from the Materials Project"}, "values": {"sites": {"Ti": {"Vzz_1e21_V_per_m2": 2.64, "asymmetry": 0.0, "Vzz_axis": "along c", "isotope": "49Ti", "quadrupole_coupling_size_MHz": 15.7, "highest_NQR_line_MHz": 3.37}, "Pb": {"Vzz_1e21_V_per_m2": -66.1, "asymmetry": 0.0}, "C": {"Vzz_1e21_V_per_m2": 0.15, "asymmetry": 0.0}}}, "ground_state": {"method": "r²SCAN", "program": "dft", "energy_above_hull_meV_per_atom": 0, "magnetic_order": "none"}, "notes_on_the_results": {"notes": ["At Pb and C, a coarser mesh of k-points may change the gradient by up to a quarter, or by 0.04 × 10²¹ V/m² where it is small."]}, "run_times": {"this_property": ["r²SCAN single point with electric field gradients (8 atoms, 3,750 k-points): 10 s on 16 vCPUs (AMD EPYC).", "r²SCAN single point with electric field gradients (8 atoms, 2,000 k-points): 11 s on 4 vCPUs (AMD EPYC).", "Together these used 3.4 vCPU-minutes."]}}